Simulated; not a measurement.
{"formula": "Cs2BaCo2O6", "space_group": "C2/m", "property": "refractive index and optical absorption", "method": {"name": "r²SCAN+U by independent particles, moved to HSE06's gap, without excitons, local fields, phonons or spin–orbit coupling", "program": "dft", "known_error": "We have no test on magnets, and in our tests on 54 other crystals with direct gaps over 1.2 eV, it missed the refractive index measured below the gap by 3% on average."}, "notes": ["The onsets share the error of HSE06's gap. In our tests on 44 magnetic insulators of 3d metals, HSE06 missed the measured gap, mostly an edge of absorption, by 0.7 eV on average, and was usually too wide.", "Coordinates of k are in the reciprocal axes of the conventional cell.", "The remaining notes are on the crystal's structure and ground state.", "In our tests on oxides, the gap in r²SCAN with a U missed measured ones by 0.5 eV on average, and was about as often too wide as too narrow.", "r²SCAN+U can choose the wrong magnetic order, or give one to a crystal that really has none."], "caution": "Some of these results are doubtful; see the notes after them.", "structure": {"cell": {"a": 11.218, "b": 6.24, "c": 7.764, "beta": 118.53}, "sites": [["Cs", "4i", 0.2112, 0, 0.6258], ["Ba", "2a", 0, 0, 0], ["Co", "4i", 0.4165, 0, 0.2536], ["O", "4i", 0.2639, 0, 0.2474], ["O", "8j", 0.0055, 0.2826, 0.258]], "relaxed_in": "r²SCAN+U (U = 2.3 eV on Co)", "starting_structure": "a calculated one from the Alexandria database"}, "values": {"refractive_index_at_long_wavelengths": 1.86, "electronic_permittivity": 3.5, "refractive_index_at_589_nm": 1.96, "refractive_index_at_589_nm_by_polarisation": {"perpendicular to the ab plane": 1.63, "along b": 2.03, "along a": 2.23}, "birefringence_at_long_wavelengths": 0.443, "birefringence_at_589_nm": 0.598, "abbe_number": null, "onset_of_direct_absorption_at_1_per_μm_eV": 2.47, "onset_above_band_gap_eV": 0.09, "onset_of_direct_absorption_at_10_per_μm_eV": 3.93, "direct_absorption_at_589_nm_per_μm": 0, "efficiency_of_an_ideal_solar_cell_0.5_μm_thick_by_direct_absorption_percent": 7.5}, "ground_state": {"method": "r²SCAN+U", "program": "dft", "energy_above_hull_meV_per_atom": 148, "magnetic_order": "antiferromagnetic"}, "notes_on_the_results": {"notes": ["Every transition is moved up by 1.41 eV, which makes the least direct gap 2.47 eV, as in HSE06. The band gap in HSE06 is 2.37 eV, and without phonons nothing is absorbed between the two.", "The transition across r²SCAN+U's least direct gap, at a point near k = (0.01, 0.42, 0.02), is weak: its Kane energy 2|p|²/m is 0.04 eV, as a mean over polarisations. No transition at that point up to 3.0 eV higher has a mean Kane energy of 1 eV.", "Some polarisation reaches 1 per μm at 2.47 eV, but from 2.83 to 3.41 eV none does, and only at 3.51 eV do they all. The first polarisation lies along a and the last perpendicular to the ab plane, 89° apart. In between, the strongest absorption falls back to 0.00 per μm, at 2.97 eV.", "Up to 9 eV, the mean ε₂, smoothed by 0.1 eV, has 6 peaks, of which the lowest in energy and the most prominent are 0.74 at 2.5 eV, 3.6 at 4.0 eV, 5.6 at 5.0 eV and 2.9 at 8.1 eV.", "The mean index doesn't rise from 656 nm to 486, where it is 1.93 and 1.89, so it has no Abbe number.", "The mean indices, the absorption, its onsets and the efficiency are from n and k averaged over the three principal polarisations, whose permittivities are the eigenvalues of the complex tensor. The electronic permittivity is the mean of those eigenvalues in the static limit, and so needn't be the mean index squared.", "Sunlight (AM1.5G) offers 7.8 mA/cm² above the band gap of 2.37 eV, of which a film 500 nm thick on a mirror, with no reflection at its front, absorbs 4.0 by direct transitions. With only the radiative loss of a perfect absorber with that gap, a film's efficiency would be 7.5%. That is as uncertain as the absorption near the edge.", "The shift exceeds the gap that it corrects, so the strength of the absorption near the edge is uncertain. Where that absorption is strong, the index is uncertain too, even at long wavelengths. In a magnet one shift for all transitions is crude, and those within an ion's own shell, which colour many such crystals, are missing.", "A weaker band lies below the main absorption, and the onset at 1 per μm may be either's."]}, "run_times": {"this_property": ["HSE06 single point with band energies (11 atoms, 30 k-points, bands at 9 k-points, spin-polarised): 50 s on 16 vCPUs (Intel Xeon).", "r²SCAN+U single point with independent-particle optics (11 atoms, 180 k-points, 110 bands, k·p interpolation between the k-points, spin-polarised): 74 s on 16 vCPUs (AMD EPYC).", "r²SCAN+U single point with independent-particle optics (11 atoms, 180 k-points, 1 k-point for the optics, 32 empty bands, spin-polarised): 82 s on 16 vCPUs (Intel Xeon).", "Together these used 55 vCPU-minutes."]}}